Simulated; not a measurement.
{"property": "binding energies and charge levels of a defect pair", "host": "bixbyite In₂O₃", "formula": "In2O3", "space_group": "Ia-3", "defect": "Ga on a site of In next to an interstitial O", "symbol": "Ga_In–O_i", "method": "The defects' values and the gaps are calculated by DFT, and not measured. The main ones are the hybrid HSE06's, with PBE0's and r²SCAN's beside them where those were obtained. The program is the DFT code, a plane-wave PAW code, at 420 eV, with one mean-value k-point in each supercell. In every functional the cell is held at r²SCAN's lattice, and the host's sites and the distances between them are r²SCAN's. At each charge r²SCAN relaxed many starts in the small cell (sites, bonds made or broken, spins and random moves), and the best of those in the main cell. HSE06 then relaxed the best few at the charges that might be stable, with further starts where a carrier might settle on one atom. PBE0, whose gap is wider, relaxed HSE06's lowest states again. Charged cells have Kumagai and Oba's correction (Phys. Rev. B 89, 195205), by our own code, with the static permittivity. Band edges are the perfect crystal's in the same functional, a hybrid's from a coarse mesh plus r²SCAN's change to a fine one, and they aren't shifted to the measured gap. As a check of the size, r²SCAN's lowest structures were relaxed again in the large cell. There is no spin–orbit coupling, dispersion term or vibrational energy. Each run's spin is collinear and fixed. Open shells with no net spin were tried only on dangling bonds in a covalent crystal, or where some moments had turned over by themselves. Holes on separate anions were mostly tried only with parallel spins, so their net spin is undecided.", "known_error": "Against 60 measured levels of pairs, most of them in Si and none a deep one in an oxide, this method's HSE06 missed by 0.09 eV on average and by at most 0.42, so close levels or spins may be in the wrong order, and 14 of the 60 came out metastable or at or beyond a band's edge. Against 18 measured binding energies HSE06 missed by 0.21 eV on average and by at most 0.74, nearly always binding too strongly. Other functionals' values weren't checked against measurements. Levels in wide-gap oxides and nitrides are probably less sure, since they move with the share of exact exchange. The large cell moved about 95% of r²SCAN's levels and bindings by 0.09 eV or less, though it tends to move a layered host's further. Searching 61 defects again, with three times the random moves, found a lower state in HSE06 for 5 of them, by 0.2 to 0.5 eV, and at 7 of 183 stable charges.", "definitions": "The two parts are nearest neighbours of their kinds of site, and an interstitial lies beside its partner or on an atom beside it. A binding energy is the separate parts' energy less the pair's, so it's positive where they attract. At a fixed charge the parts share it in the cheapest way that their counted states allow, which may leave a hole (h⁺) or an electron (e⁻) to the crystal. At a given Fermi level each has its own stable charge, and electrons come and go at that level. A neutral defect is the lowest of its neutral state and its charged ones with their carriers given to the crystal, at the band's edge or self-trapped. Each charge has the lowest sites, shape and spin that were found for it, so a level may join states on unlike sites. Levels are thermodynamic. Stable charges, structures and unlabelled values are HSE06's. A level at or just beyond an edge is of a localised state, and may lie inside the real gap, above all where HSE06's is too narrow. Another functional's values are for the same charges, from its own valence band, and may lie outside its own gap. They're left out where no such state was obtained in it, or its lowest isn't counted. A state isn't counted if a carrier has over 30% of its weight spread on the far half of the atoms, so shallow, hydrogen-like levels are missing, and such a donor or acceptor shows as charged across the gap. Nor is one in which the host breaks down at an extreme charge, by joining its anions with more holes than the parts bring or by further atoms leaving their sites, though most that have a milder charge's shape do count, as do most pairs with v_O at +2. Such states weren't searched in full. A state's energy is its cell's less the perfect cell's, with its electrons exchanged at the valence band's top and no reservoir for its atoms. Its nearest atoms are in Å from its middle. An atom's moment is the spin in its share of the cell, which can be a neighbour's dangling bond's. A small v is a vacancy.", "notes_with_values_in_HSE06_unless_they_name_another_method": ["Some of these results are doubtful; see the notes after them."], "band_gap_eV": {"HSE06": 2.6, "PBE0": 3.3, "r2SCAN": 1.66}, "binding_energies": {"at_fixed_charge": [{"reaction": "Ga_In(0) + O_i(+2) → Ga_In–O_i(+2)", "binding_eV": {"HSE06": 0.61, "PBE0": 0.62, "r2SCAN": 0.56, "r2SCAN_in_the_large_cell": 0.49}}, {"reaction": "Ga_In(0) + O_i(+1) → Ga_In–O_i(+1)", "binding_eV": {"HSE06": 0.54, "PBE0": 0.54, "r2SCAN": 0.53, "r2SCAN_in_the_large_cell": 0.5}}, {"reaction": "Ga_In(0) + O_i(0) → Ga_In–O_i(0)", "binding_eV": {"HSE06": 0.45, "PBE0": 0.45, "r2SCAN": 0.44, "r2SCAN_in_the_large_cell": 0.43}}], "by_fermi_level_in_HSE06": [{"fermi_level": "the host's own trapped hole's", "reaction": "Ga_In(+1) + O_i(+2) + e⁻ → Ga_In–O_i(+2)", "binding_eV": {"HSE06": 0.49}}, {"fermi_level": "mid-gap", "reaction": "Ga_In(0) + O_i(0) → Ga_In–O_i(0)", "binding_eV": {"HSE06": 0.45}}, {"fermi_level": "the conduction band's bottom", "reaction": "Ga_In(0) + O_i(-2) → Ga_In–O_i(0) + 2 e⁻", "binding_eV": {"HSE06": 0.18}}], "between_neutral_defects_in_HSE06": {"binding_eV": {"HSE06": 0.45}, "with_their_carriers_in_the_crystal": []}}, "stable_charges_in_HSE06": [2, 1, 0], "charge_transition_levels": [{"transition": "(+2/+1)", "above_valence_band_eV": {"HSE06": 0.72, "PBE0": 1.1, "r2SCAN": -0.24, "r2SCAN_in_the_large_cell": -0.24}, "below_conduction_band_in_HSE06_eV": 1.88}, {"transition": "(+1/0)", "above_valence_band_eV": {"HSE06": 1.12, "PBE0": 1.5, "r2SCAN": 0.41, "r2SCAN_in_the_large_cell": 0.42}, "below_conduction_band_in_HSE06_eV": 1.48}], "levels_at_or_just_beyond_an_edge_in_HSE06": [{"transition": "(0/-2)", "above_valence_band_eV": {"HSE06": 2.79, "PBE0": 3.18, "r2SCAN": 2.0, "r2SCAN_in_the_large_cell": 1.98}, "below_conduction_band_in_HSE06_eV": -0.19, "below_conduction_band_in_PBE0_eV": 0.12}], "parts_alone": {"Ga_In": {"stable_charges_in_HSE06": [1, 0], "charge_transition_levels": [{"transition": "(+1/0)", "above_valence_band_eV": {"HSE06": 0.24, "PBE0": 0.62}, "below_conduction_band_in_HSE06_eV": 2.36}]}, "O_i": {"stable_charges_in_HSE06": [2, 1, 0, -2], "charge_transition_levels": [{"transition": "(+2/+1)", "above_valence_band_eV": {"HSE06": 0.65, "PBE0": 1.03, "r2SCAN": -0.27, "r2SCAN_in_the_large_cell": -0.23}, "below_conduction_band_in_HSE06_eV": 1.95}, {"transition": "(+1/0)", "above_valence_band_eV": {"HSE06": 1.03, "PBE0": 1.41, "r2SCAN": 0.32, "r2SCAN_in_the_large_cell": 0.35}, "below_conduction_band_in_HSE06_eV": 1.58}, {"transition": "(0/-2)", "above_valence_band_eV": {"HSE06": 2.47, "PBE0": 2.85, "r2SCAN": 1.65, "r2SCAN_in_the_large_cell": 1.64}, "below_conduction_band_in_HSE06_eV": 0.13}], "levels_of_metastable_charges_between": [{"transition": "(-1/-2)", "above_valence_band_eV": {"HSE06": 2.03, "PBE0": 2.41, "r2SCAN": 1.44, "r2SCAN_in_the_large_cell": 1.41}, "below_conduction_band_in_HSE06_eV": 0.57}]}}, "states": [{"method": "HSE06", "charge": 2, "stable_for_fermi_levels_eV": [0.0, 0.72], "net_spin_μB": 0, "structure": "One O lies between the sites, with 2 O at 1.40 to 1.41 Å and 1 Ga at 1.94 Å. One Ga lies 0.71 Å from a 6-fold site of In, with 5 O at 1.88 to 2.02 Å. Those two atoms are 1.94 Å apart.", "energy_eV": {"HSE06": 1252.824}, "of_which_Kumagai_Oba_correction_eV": 0.545, "nearest_atoms": ["O 0.14 0.94 0.19", "Ga -0.14 -0.94 -0.19", "O -1.06 1.53 0.62", "O 0.74 1.52 -0.95", "O 1.02 -1.44 -1.57", "O -1.31 -1.44 1.20", "O -1.64 -1.03 -1.45", "O 1.39 -1.15 1.11", "In -0.44 2.78 2.43", "In 2.45 2.76 -0.17", "In -2.75 -2.47 -0.21", "In -0.52 -2.47 -2.77", "In 0.23 -2.49 2.39", "In 2.46 -2.50 -0.17"], "next_state_found": {"method": "HSE06", "higher_by_eV": {"HSE06": 0.03}, "net_spin_μB": 0, "structure": "One O lies between the sites, with 2 O at 1.40 to 1.41 Å and 1 In at 2.42 Å. One Ga lies 0.39 Å from a 6-fold site of In, with 6 O at 1.95 to 2.16 Å. Those two atoms are 2.56 Å apart. Of the host's other atoms, these have drawn apart: In–O from 2.18 to 3.00 Å."}}, {"method": "HSE06", "charge": 1, "stable_for_fermi_levels_eV": [0.72, 1.12], "net_spin_μB": 1, "structure": "One O lies between the sites, with 1 O at 1.31 Å, 1 Ga at 2.01 Å and 1 In at 2.43 Å. One Ga lies 0.36 Å from a 6-fold site of In, with 6 O at 1.90 to 2.21 Å. Those two atoms are 2.01 Å apart. Its largest moments, in μB, are 0.56 on O and 0.37 on O.", "energy_eV": {"HSE06": 1253.547}, "of_which_Kumagai_Oba_correction_eV": 0.131, "nearest_atoms": ["O -0.70 -0.03 -0.72", "Ga 0.70 0.03 0.72", "O -1.51 0.98 -0.93", "O 2.03 0.85 1.81", "O 1.61 -1.31 -0.35", "O -0.50 -1.33 1.49", "O -0.62 1.34 1.76", "O 1.52 1.35 -0.84", "In -2.18 -0.30 -2.63", "O -3.04 -1.30 -0.94", "In 0.20 2.43 -2.10", "O -0.65 1.00 -3.53"], "next_state_found": {"method": "HSE06", "higher_by_eV": {"HSE06": 0.16}, "net_spin_μB": 1, "structure": "One Ga lies on a 6-fold site of In, with 6 O at 1.90 to 2.13 Å. One O lies 0.81 Å from a 4-fold site of O, with 1 O at 1.31 Å, 1 Ga at 2.03 Å and 1 In at 2.35 Å. Those two atoms are 2.03 Å apart. Its largest moments, in μB, are 0.48 on O and 0.47 on O."}}, {"method": "HSE06", "charge": 0, "stable_for_fermi_levels_eV": [1.12, 2.6], "net_spin_μB": 0, "structure": "One O lies between the sites, with 1 O at 1.45 Å, 1 Ga at 1.91 Å and 1 In at 2.27 Å. One Ga lies on a 6-fold site of In, with 6 O at 1.91 to 2.26 Å. Those two atoms are 1.91 Å apart.", "energy_eV": {"HSE06": 1254.666}, "of_which_Kumagai_Oba_correction_eV": 0, "nearest_atoms": ["O -0.65 -0.03 -0.70", "Ga 0.65 0.03 0.70", "O -1.38 1.19 -0.96", "O 2.01 0.84 1.85", "O 1.65 -1.32 -0.30", "O -0.47 -1.34 1.59", "O -0.62 1.35 1.85", "O 1.63 1.40 -0.80", "In -2.08 -0.25 -2.45", "O -3.05 -1.29 -0.84", "In 0.18 2.39 -1.99", "O -0.62 1.00 -3.55", "O -0.70 -1.80 -3.17"], "next_state_found": {"method": "HSE06", "higher_by_eV": {"HSE06": 0.2}, "net_spin_μB": 0, "structure": "One Ga lies on a 6-fold site of In, with 6 O at 1.95 to 2.11 Å. One O lies 0.89 Å from a 4-fold site of O, with 1 O at 1.45 Å and 2 In at 2.08 to 2.14 Å. Those two atoms are 3.01 Å apart. Of the host's other atoms, these have drawn apart: O–In from 2.21 to 2.98 Å."}}, {"method": "HSE06", "charge": -1, "stable_for_fermi_levels_eV": null, "net_spin_μB": 1, "structure": "One O lies between the sites, with 4 In at 2.09 to 2.61 Å and 5 O at 2.24 to 2.67 Å. One Ga lies on a 6-fold site of In, with 6 O at 1.93 to 2.09 Å. Those two atoms are 3.86 Å apart. Its largest moments, in μB, are 0.64 on O and 0.29 on O.", "energy_eV": {"HSE06": 1257.849}, "of_which_Kumagai_Oba_correction_eV": 0.149}, {"method": "HSE06", "charge": -2, "stable_for_fermi_levels_eV": null, "net_spin_μB": 0, "structure": "One O lies between the sites, with 1 Ga at 1.87 Å, 3 In at 2.13 to 2.25 Å and 6 O at 2.50 to 2.62 Å. One Ga lies 0.54 Å from a 6-fold site of In, with 5 O at 1.87 to 2.11 Å. Those two atoms are 1.87 Å apart.", "energy_eV": {"HSE06": 1260.256}, "of_which_Kumagai_Oba_correction_eV": 0.549}], "search": {"charges_tried": [-4, -3, -2, -1, 0, 1, 2], "r2SCAN_relaxations_in_the_small_cell": 406, "r2SCAN_relaxations_in_the_main_cell": 39, "HSE06_relaxations": 30}, "host_crystal": {"lattice": "relaxed in r²SCAN", "primitive_cell_Å": ["5.0785 5.0785 5.0785", "5.0785 -5.0785 -5.0785", "-5.0785 5.0785 -5.0785"], "atoms_Å": ["In 0.0000 0.0000 0.0000", "In 0.0000 5.0785 0.0000", "In 0.0000 0.0000 -5.0785", "In 5.0785 0.0000 0.0000", "In -2.1945 5.0785 -2.5393", "In 7.2731 0.0000 -2.5393", "In 2.1945 0.0000 -2.5393", "In 2.8840 5.0785 -2.5393", "In 2.5393 2.8840 0.0000", "In 2.5393 2.1945 -5.0785", "In 7.6178 2.1945 0.0000", "In -2.5393 2.8840 -5.0785", "In 0.0000 2.5393 -7.2731", "In 5.0785 2.5393 2.1945", "In 5.0785 2.5393 -2.8840", "In 0.0000 2.5393 -2.1945", "O 0.9685 1.4232 -3.7361", "O 4.1100 3.6553 -1.3424", "O -0.9685 3.6553 -3.7361", "O 6.0471 1.4232 -1.3424", "O 0.9685 8.7339 -1.3424", "O 4.1100 -3.6553 -3.7361", "O -0.9685 6.5017 -1.3424", "O 6.0471 -1.4232 -3.7361", "O 1.3424 6.0471 -3.6553", "O 3.7361 -0.9685 -1.4232", "O 1.3424 4.1100 -1.4232", "O 3.7361 0.9685 -3.6553", "O 3.7361 6.0471 3.6553", "O 1.3424 -0.9685 -8.7339", "O 3.7361 4.1100 1.4232", "O 1.3424 0.9685 -6.5017", "O 1.4232 6.4210 0.9685", "O 3.6553 -1.3424 -6.0471", "O 3.6553 6.4210 -0.9685", "O 1.4232 -1.3424 -4.1100", "O 3.6553 3.7361 -4.1100", "O 1.4232 1.3424 -0.9685", "O 1.4232 3.7361 -6.0471", "O 3.6553 1.3424 0.9685"], "static_permittivity_in_r2SCAN_xx_yy_zz": [10.5, 10.5, 10.5], "supercells": {"small": {"atoms": 80, "nearest_image_Å": 10.2}, "main": {"atoms": 160, "nearest_image_Å": 14.4, "matrix": [[-1, 1, 0], [-1, -1, -2], [-1, -2, -1]], "k_point": [-0.02, 0.52, -0.25]}, "large": {"atoms": 320, "nearest_image_Å": 17.6}}}, "notes_on_the_results": {"notes_with_values_in_HSE06_unless_they_name_another_method": ["Ga_In–O_i(-2) was, in r²SCAN, 0.49 eV lower with its parts further apart, which isn't counted.", "In HSE06 the host traps a hole by itself, 0.11 eV from the band's edge, so a further one that a defect holds no more than 0.05 eV deeper isn't counted."]}, "run_times": ["search of many r²SCAN relaxations, four at a time, in the small cell, 11 runs (80 to 81 atoms): 459 to 1,804 s each on 16 vCPUs (AMD EPYC).", "r²SCAN relaxation, in the main cell, 40 runs: 64 to 516 s each on 8 vCPUs (AMD EPYC, Intel Xeon).", "HSE06 band edges, in the primitive cell (40 atoms): 15 s on 32 vCPUs (AMD EPYC).", "r²SCAN band edges, in the primitive cell, 2 runs (40 atoms): 7 to 12 s each on 32 vCPUs (AMD EPYC).", "HSE06 relaxation, in the main cell, 31 runs: 6 to 34 s each on one H100.", "r²SCAN relaxation, in the large cell: 54 s on 32 vCPUs (AMD EPYC).", "r²SCAN relaxation, in the large cell, 4 runs: 6 to 12 s each on one H100.", "PBE0 relaxation, in the main cell, 5 runs: 6 to 10 s each on one H100.", "PBE0 band edges, in the primitive cell (40 atoms): 12 s on 32 vCPUs (AMD EPYC)."]}